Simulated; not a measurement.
{"formula": "BaHf2CuP4", "space_group": "Cmcm", "property": "orbital make-up of the electronic states", "method": {"name": "r²SCAN, with Löwdin's projections of the states", "program": "our DFT code", "known_error": "In our tests on 61 crystals, our DFT code and VASP agreed within 0.05 eV on a centre and 1 point on a share nine times in ten, but another choice of orbitals often changes a share by 10 to 60% of itself, and typically moves a centre by 0.1 eV, or by 0.3 for an early metal's d and 0.7 for a metal's p."}, "notes": ["Our DFT code projects the states on free atoms' orbitals, made orthogonal by Löwdin's method, and our own script averages over energy, so counts and shares are approximate.", "A shell's centre is the mean energy of the middle 80% of its filled states, over all its element's atoms, and its marks are the means around their 10% and 90% points. Its count includes its share of the bonds, so a formally empty shell has one too.", "Energies are from the Fermi level, and states are counted down to −12 eV, or −17 for Ba 5p, Hf 5d and P 3p. A shell may have gaps between its marks, so its centre is a mean and needn't be a level. Weight in a distant band can pull a mark far out, and the centre too.", "Densities of states are of both spins, and are converged to about 5%, except beside narrow peaks and in dips. Those at the Fermi level are averaged over about 0.1 eV, so beside a steep edge they take in its tail.", "The rest of the states lies in shells that aren't named, such as most elements' outer s, or in no orbital, as between the atoms. Most metals' empty p shells aren't projected on, so their neighbours' counts and shares take in part of that weight.", "The empty d shell of Ba is projected on for the shares, and not for the counts.", "The d shell of Ba is wide enough to take in part of the neighbours' states, so its weight at the Fermi level can be too high.", "These states are calculated without spin–orbit coupling, which would split Ba 5p and Hf 5d."], "values": {"filled_shells": {"Ba 5p": {"electrons_per_atom": 6.0, "centre_eV": -12.86, "lower_mark_eV": -13.4, "upper_mark_eV": -10.9}, "Hf 5d": {"electrons_per_atom": 2.9, "centre_eV": null, "lower_mark_eV": null, "upper_mark_eV": -1.0}, "Cu 3d": {"electrons_per_atom": 9.6, "centre_eV": -3.46, "lower_mark_eV": -4.5, "upper_mark_eV": -1.5}, "P 3p": {"electrons_per_atom": 4.1, "centre_eV": -2.67, "lower_mark_eV": -4.9, "upper_mark_eV": -0.6}}, "states_at_the_fermi_level_per_eV_per_atom": 0.31, "mean_states_per_eV_per_atom_in_ranges_from_the_fermi_level": {"−1.5 to 0 eV": 0.59, "−0.3 to 0 eV": 0.33, "0 to 0.3 eV": 0.24, "0 to 1.5 eV": 0.19}, "shares_at_the_fermi_level_percent": {"P 3p": 59, "Hf 5d": 17, "Cu 3d": 12, "Ba 5d": 6, "the rest": 6}, "states_at_the_fermi_level_per_eV_per_atom_of_its_element": {"Ba 5d": 0.15, "Hf 5d": 0.22, "Cu 3d": 0.29, "P 3p": 0.36}}, "structure": {"cell": {"a": 3.836, "b": 13.237, "c": 13.137}, "sites": [["Ba", "4c", 0, 0.1115, 0.25], ["Hf", "8f", 0, 0.3702, 0.0596], ["Cu", "4c", 0, 0.8378, 0.25], ["P", "4a", 0, 0, 0], ["P", "4c", 0, 0.4284, 0.25], ["P", "8f", 0, 0.2577, 0.6055]], "relaxed_in": "r²SCAN", "starting_structure": "a calculated one from the Alexandria database"}, "ground_state": {"method": "r²SCAN", "program": "our DFT code", "energy_above_hull_meV_per_atom": 52, "magnetic_order": "none"}, "notes_on_the_results": {"notes": ["Part of Hf 5d lies far down, among the s bands, which pull its lower mark down to −9.1 eV, and can pull its centre too, which comes out at −3.31 eV, so neither is given as a value.", "Within 1.5 eV of the Fermi level the density of states, per eV and atom and averaged over about 0.1 eV, is highest (0.73) at −0.80 eV. Within 1.5 eV of the Fermi level it is lowest (0.10) at +0.80 eV."]}, "run_times": {"this_property": ["Our DFT code, r²SCAN single point with density of states, 2 runs (16 atoms, 300 k-points, 1,620-point k-mesh for the density of states): 51 to 52 s each on 16 vCPUs (AMD EPYC).", "Of these, the runs added for the analysis of the shells (methods run: r²SCAN) used 14 vCPU-minutes.", "Of these, the runs added for the analysis of the Fermi level (methods run: r²SCAN) used 14 vCPU-minutes.", "A calculation may also rest on runs that weren't added for it."]}}